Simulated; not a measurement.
{"formula": "Y2Sc2C", "space_group": "P-3m1", "property": "magnetic moments under pressure", "method": {"name": "r²SCAN, from cells of slightly less and more volume with the shape and atoms relaxed, at 0 K", "program": "dft", "known_error": "In our tests of r²SCAN on three strongly magnetic metals, the net moment's fall with pressure was within 12% of the measured one in two of them, but three times too small in YFe₂, and in 29 crystals whose d ln m/d ln V was 1 or more, another meta-GGA found no magnetic order in half, and typically differed by a factor of two in the rest."}, "notes": ["The remaining notes are on the crystal's structure and ground state.", "r²SCAN can give a metal moments that are too large, or that the real one lacks, and can choose the wrong order."], "caution": "The crystal's structure or ground state is in some doubt; see the notes after the results.", "structure": {"cell": {"a": 3.422, "c": 11.693}, "sites": [["Y", "2d", "1/3", "2/3", 0.3755], ["Sc", "2d", "1/3", "2/3", 0.8967], ["C", "1a", 0, 0, 0]], "relaxed_in": "r²SCAN", "starting_structure": "a calculated one from the Open Quantum Materials Database"}, "values": {"log_moment_slope_with_log_volume": 0.27, "hydrostatic_bulk_modulus_GPa": 55.8}, "ground_state": {"method": "r²SCAN", "program": "dft", "energy_above_hull_meV_per_atom": 75, "magnetic_order": "antiferromagnetic", "kind_of_order_is_decided_in_this_method": false}, "notes_on_the_results": {"notes": ["With 2% less and more volume (steps of 0.02 in ln V), and the shape and atoms relaxed, in the same magnetic order, the pressure changes by +1.15 and −1.08 GPa, which is a bulk modulus of 55.8 GPa. Each 1% of volume changes a by 0.27% and c by 0.46%.", "The integral of the spin density's size, which is 0.39 μB per atom, changes by −0.37% when squeezed and by +0.72% when stretched, so d ln m/d ln V is 0.27.", "The remaining notes are on the crystal's structure and ground state.", "The magnetic order is undecided, since the lowest states are too close to rank with confidence."]}, "run_times": {"this_property": ["r²SCAN relaxation in a fixed cell, 7 runs (10 atoms, 450 k-points, spin-polarised): from 10 s (1 step) to 27 s (3 steps) on 16 vCPUs, summing to 1.9 min."]}}